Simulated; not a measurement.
{"formula": "Mn2GaGe", "space_group": "I4mm", "property": "plasma frequency and Fermi velocity", "method": {"name": "r²SCAN", "program": "The DFT code and BoltzTraP2 26.3.1", "known_error": "In our tests on 28 metals, its plasma frequencies missed the measured ones by 13% in the median and were mostly too high, most of all in the magnets Fe and FeSn, at 1.7 and 2.6 times the measured."}, "notes": ["BoltzTraP2 interpolated the bands from 302 irreducible k-points. The sums over the Fermi surface are at 300 K, without spin–orbit coupling. The plasma frequency is Drude's, unscreened. All electrons are taken to have one mean free path λ, which isn't calculated. Correlations that make electrons heavier are left out.", "These are the figures of the magnetic order that is given, and can change much with that order.", "The remaining notes are on the crystal's structure and ground state.", "r²SCAN can give a metal moments that are too large, or that the real one lacks, and can choose the wrong order.", "r²SCAN's large moments on Mn made several metals' volumes over 5% too large in our tests."], "values": {"plasma_frequency_eV": 3.53, "rms_fermi_velocity_1e5_m_per_s": 4.99, "resistivity_times_mean_free_path_1e-16_ohm_m2": 22.1, "lowest_plasma_frequency_eV": 1.15, "highest_plasma_frequency_eV": 4.25, "resistivity_times_mean_free_path_along_best_axis_1e-16_ohm_m2": 15.5, "resistivity_times_mean_free_path_along_worst_axis_1e-16_ohm_m2": 148, "spin_polarisation_of_current_percent": 10}, "structure": {"cell": {"a": 2.894, "c": 14.995}, "sites": [["Mn", "2a", 0, 0, 0], ["Mn", "2a", 0, 0, 0.3879], ["Ga", "2a", 0, 0, 0.6105], ["Ge", "2a", 0, 0, 0.7773]], "relaxed_in": "r²SCAN", "starting_structure": "a calculated one from the Open Quantum Materials Database"}, "ground_state": {"method": "r²SCAN", "program": "dft", "energy_above_hull_meV_per_atom": 88, "magnetic_order": "ferrimagnetic"}, "notes_on_the_results": {"notes": ["The plasma frequency is 4.25 eV in the ab plane and 1.15 along c, with a root mean square of 3.53.", "The resistivity times λ is 15.5 × 10⁻¹⁶ Ω m² in the ab plane and 148 along c, with a harmonic mean of 22.1.", "The mean plasma frequency is 2.37 eV for the spin of the positive moments and 2.62 eV for the spin of the negative moments, which add in squares. In these sums the two spins have 0.19 and 0.11 states per eV and atom, with root-mean-square velocities of 4.20 and 6.11 × 10⁵ m/s. With one relaxation time, the current's spin polarisation is 10%, in favour of the spin of the negative moments.", "The remaining notes are on the crystal's structure and ground state.", "Its opposed Mn moments are equal, as in an antiferromagnet, and it counts as ferrimagnetic only because no symmetry relates their sites."]}, "run_times": {"this_property": ["r²SCAN single point with band energies, 3 runs (4 atoms, 3,456 k-points, spin-polarised): from 14 s (bands at 119 k-points) to 19 s (bands at 320 k-points) on 16 vCPUs (AMD EPYC), summing to 52 s.", "BoltzTraP2, band interpolation and Boltzmann transport, 2 runs (4 atoms, 8 bands): 12 s (302 irreducible k-points) and 13 s (119 irreducible k-points) on 4 vCPUs (AMD EPYC).", "Together these used 16 vCPU-minutes."]}}